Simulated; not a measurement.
{"formula": "CaLaGa3O7", "space_group": "Cmm2", "property": "Pockels effect", "method": {"name": "r²SCAN perturbation theory for χ⁽²⁾, the Raman tensors, the Born charges and the vibrations at Γ, in a clamped cell at 0 K and at low optical frequency", "program": "The DFT code, with our own scripts for combining those by Veithen, Gonze and Ghosez's formula", "known_error": "In our tests of χ⁽²⁾, from which the electrons' part follows, on 17 crystals with gaps over 1.5 eV in r²SCAN, a main entry was typically 15% from the one measured with infrared light and at worst 3 times it, in NaNO₂, and small entries were far rougher."}, "notes": ["The electrons' response keeps r²SCAN's own gap, which is about 4.0 eV on its k-mesh, though a mesh can miss the band edges. The electrons' part of r doesn't rest on the vibrations, and is given for its own best directions.", "The remaining notes are on the crystal's structure and ground state.", "The gap in r²SCAN is typically 20 to 30% too narrow, by our tests."], "values": {"largest_r_pm_per_V": null, "largest_n3r_pm_per_V": null, "largest_n3r_over_the_permittivity_along_the_field_pm_per_V": null, "largest_electrons_part_pm_per_V": 0.11, "refractive_indices_for_light_polarised": {"along a": 1.829, "along b": 1.877, "along c": 1.869}}, "structure": {"cell": {"a": 11.117, "b": 11.372, "c": 5.267}, "sites": [["Ca", "4d", 0.1589, 0, 0], ["La", "4e", 0, 0.3357, 0.0256], ["Ga", "4c", 0.25, 0.25, 0.5288], ["Ga", "4d", 0.3514, 0, 0.5524], ["Ga", "4e", 0, 0.14, 0.4822], ["O", "2a", 0, 0, 0.3125], ["O", "2b", 0, 0.5, 0.7105], ["O", "4d", 0.3608, 0, 0.2108], ["O", "4e", 0, 0.1399, 0.8239], ["O", "8f", 0.124, 0.2179, 0.3166], ["O", "8f", 0.2139, 0.3756, 0.733]], "relaxed_in": "r²SCAN", "starting_structure": "a calculated one from the Materials Project"}, "ground_state": {"method": "r²SCAN", "program": "dft", "energy_above_hull_meV_per_atom": 2, "magnetic_order": "none"}, "notes_on_the_results": {"notes": ["No r is given. A vibration at Γ is imaginary, at 26i cm⁻¹, so in r²SCAN the crystal would distort, unless zero-point motion or heat holds it. The ions' response is given only at a minimum. That vibration's kinetic energy is 45% Ca and 43% O. Moving the atoms along the vibration at 26i cm⁻¹ would lower the space group to P2."]}, "run_times": {"this_property": ["r²SCAN DFPT Raman tensors and χ⁽²⁾ with their ground state (24 atoms, 12 k-points, 45-point k-mesh for the density and further k-points of its own for the field's response): 3.9 min on 16 vCPUs (Intel Xeon).", "r²SCAN DFPT Γ-point phonons, permittivity and Born charges with their ground state (24 atoms, 24 k-points, further k-points of its own for the field's response): 2.6 min on 4 vCPUs (AMD EPYC 9R45).", "Together these used 72 vCPU-minutes."]}}